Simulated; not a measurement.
{"molecule": "Zr(NEt2)", "what": "The cross section and rate for the ionisation of (diethylamido)zirconium by electrons, with its polarisability, in the gas", "formula": "C4H10NZr", "ligands": {"NEt2": "diethylamido"}, "about": "Each species is calculated as one molecule in vacuum, in its lowest form found. Molecules are chosen to fill series, and some have never been made.", "series": ["The ions of M(NEt2), in the gas", "The ions of ZrX, in the gas", "The ions of ZrClₙ(NEt2), in the gas", "The ions of Zr(NEt2)ₙ, in the gas"], "method": {"structure": "The lowest form found of the neutral, a doublet, from starts that the learned potential OrbMol-v2 proposed. It was relaxed in ωB97X-D3(BJ), in PySCF.", "cross_section": "The binary-encounter-Bethe (BEB) model of Kim and Rudd (Phys. Rev. A 50, 3954), a formula with no fitted constant, on the binding and kinetic energies of Hartree–Fock orbitals from PySCF 2.15.1. Those are in def2-TZVP. The level with the largest share (86%) of the orbital that ωB97X-D3(BJ)'s ion lacks is moved to ωB97M-V's vertical ionisation energy, as is any that lies above that, and the others keep Hartree–Fock's energies, which are often too deep. The rates depend strongly on those levels, so they're rougher than the peak. It's the total over all the ions that a collision gives, but leaves out excitation followed by autoionisation. Orbitals of like energies are listed together. Atoms beyond Ne have that basis uncontracted, and SBKJC core potentials, after Huo and Kim (Chem. Phys. Lett. 319, 576). Ionisation from those cores is left out.", "on_G₀W₀'s_levels": "The same sum, on ωB97X-D3(BJ)'s orbitals in that basis, with their binding energies from PySCF's G₀W₀ (density-fitted, by analytic continuation), and with no level moved. Each estimates a band of the photoelectron spectrum, without spin–orbit coupling, though beyond about 20 eV a real band often breaks up into satellites. Levels that DFT puts deeper than 40 eV only keep DFT's energies, and are marked so. A level's make-up is Löwdin's, in the free atoms' orbitals. Each spin has levels of its own, which only roughly stand for the ion's multiplets.", "dipole_and_polarisability": "ωB97M-V without its VV10 term, in PySCF, with all electrons in x2c-TZVPPall and diffuse functions. The polarisability is the electronic part alone, from the dipole in small static fields."}, "checks_against_measurements": ["On 1 measured peak cross section of a transition metal's compound, BEB on Hartree–Fock's levels is off by 0.30 Å² (2.0%), but that is too few to judge. BEB on G₀W₀'s levels is off by 9.7%.", "The rates, and the cross sections away from the peak, aren't checked.", "On 23 measured first photoelectron bands of transition metals' compounds (mostly closed shells), G₀W₀ is off by a mean of 0.25 eV (2.6%) and at most 0.7 eV, which passes the limit of 5% that was set beforehand. Their deeper levels aren't checked.", "On 16 measured polarisabilities (of hydrides, halides, three metallocenes and OsO4), ωB97M-V is off by a mean of 0.31 Å³ (3.6%), which passes the limit of 6% that was set beforehand, as do its trends. It had no case like this one, so this counts as unchecked."], "doubts": ["Some of these results are doubtful; see the notes after them."], "vertical_ionisation_energy_eV": {"ωB97M-V": 5.74, "PBE0-D3(BJ)": 5.48, "r²SCAN-D4": 5.44, "B2GP-PLYP-D3(BJ)": 5.59, "CCSD(T)": 5.84}, "Hartree–Fock_orbitals_[binding_eV,kinetic_eV,electrons]": [[5.3, 7.3, 1, "moved to the ionisation energy"], [6.4, 16.4, 1], [8.8, 39.2, 1], [9.7, 39.6, 1], [10.0, 42.1, 1], [12.2, 41.3, 2], [13.4, 32.6, 2], [13.9, 32.1, 2], [14.1, 29.0, 2], [14.6, 28.8, 2], [15.7, 30.9, 6], [17.8, 27.1, 3], [18.0, 26.4, 1], [21.1, 37.7, 2], [23.7, 34.9, 2], [26.3, 39.5, 2], [28.1, 36.5, 2], [32.3, 45.8, 2], [39.7, 41.8, 2], [41.0, 40.2, 1], [42.0, 40.6, 3], [68.4, 27.7, 2], [306.0, 435.9, 8], [422.8, 601.9, 2]], "BEB_cross_section_Å²": {"8 eV": 1.67, "10 eV": 3.12, "12 eV": 4.47, "15 eV": 6.38, "20 eV": 9.99, "30 eV": 14.8, "50 eV": 18.3, "70 eV": 18.8, "100 eV": 17.9, "200 eV": 13.8, "500 eV": 8.0, "1000 eV": 4.82}, "its_peak": {"eV": 66, "Å²": 18.8}, "BEB_rate_coefficient_for_Maxwellian_electrons_m³_per_s": {"kT = 2 eV": {"value": 3.7e-15, "with_the_methods'_highest_and_lowest_ionisation_energies": [3.5e-15, 4.4e-15]}, "kT = 3 eV": {"value": 1.4e-14, "with_the_methods'_highest_and_lowest_ionisation_energies": [1.4e-14, 1.6e-14]}, "kT = 5 eV": {"value": 5.1e-14, "with_the_methods'_highest_and_lowest_ionisation_energies": [5e-14, 5.4e-14]}, "kT = 10 eV": {"value": 1.8e-13, "with_the_methods'_highest_and_lowest_ionisation_energies": [1.7e-13, 1.8e-13]}}, "on_G₀W₀'s_levels": {"G₀W₀_levels_[binding_eV,kinetic_eV,electrons,make-up]": [[5.6, 10.7, 1, "87% Zr 5s"], [6.1, 13.5, 1, "82% Zr 5s"], [6.5, 38.1, 1, "97% Zr 4d"], [8.9, 42.1, 2, "60% N 2p"], [11.1, 42.4, 2, "32% N 2p, 30% C 2p"], [12.6, 32.8, 2, "50% C 2p, 40% H 1s"], [12.9, 33.0, 2, "59% C 2p, 30% H 1s"], [13.3, 29.9, 2, "51% C 2p, 41% H 1s"], [13.7, 29.4, 2, "58% C 2p, 36% H 1s"], [14.6, 31.6, 6, "62% C 2p, 22% H 1s"], [16.4, 27.5, 4, "56% C 2p, 22% H 1s"], [18.9, 38.4, 2, "32% H 1s, 31% C 2p"], [21.1, 36.0, 2, "36% C 2s, 31% H 1s"], [23.0, 40.5, 2, "41% C 2s, 26% H 1s"], [24.5, 37.6, 2, "58% C 2s, 25% H 1s"], [27.4, 46.5, 2, "36% N 2s, 32% C 2s"], [36.1, 41.4, 2, "100% Zr 4p"], [37.1, 40.7, 4, "97% Zr 4p"], [60.5, 27.9, 2, "98% Zr 4s", "DFT's"], [280.0, 435.5, 8, "99% C 1s", "DFT's"], [391.9, 601.4, 2, "100% N 1s", "DFT's"]], "BEB_cross_section_Å²": {"8 eV": 2.07, "10 eV": 3.88, "12 eV": 5.46, "15 eV": 7.93, "20 eV": 12.3, "30 eV": 17.7, "50 eV": 21.4, "70 eV": 21.7, "100 eV": 20.4, "200 eV": 15.6, "500 eV": 8.97, "1000 eV": 5.39}, "its_peak": {"eV": 62, "Å²": 21.7}, "BEB_rate_coefficient_for_Maxwellian_electrons_m³_per_s": {"kT = 2 eV": 4.6e-15, "kT = 3 eV": 1.8e-14, "kT = 5 eV": 6.2e-14, "kT = 10 eV": 2.1e-13}, "agreement": "Its first level, at 5.61 eV, is 2% below ωB97M-V's vertical ionisation energy without its spin–orbit shift. Its peak is 16% above that on Hartree–Fock's levels, and its rate at kT = 3 eV is 24% above theirs."}, "in_ωB97M-V": {"dipole_moment_D": 1.95, "mean_polarisability_Å³": 26.2}, "atoms_in_ωB97X-D3(BJ)_Å": "Zr 0.000 0.000 0.000; C -1.026 3.950 0.146; C 0.058 2.952 0.550; N -0.458 1.655 0.972; C -1.328 1.619 2.143; C -0.661 2.103 3.428; H -1.667 3.525 -0.643; H -1.668 4.223 0.998; H -0.570 4.877 -0.236; H 0.698 3.385 1.340; H 0.728 2.776 -0.312; H -2.252 2.196 1.951; H -1.656 0.571 2.278; H -0.394 3.170 3.372; H -1.341 1.976 4.284; H 0.259 1.531 3.625", "notes_on_the_results": {"doubts": ["The methods disagree on the spin of Zr(NEt2): the quartet is lower in PBE0-D3(BJ) and r²SCAN-D4, by up to 0.11 eV. The relaxed Zr(NEt2) is taken as the doublet in every method."]}, "run_times": ["ωB97X-D3(BJ) relaxations of a neutral species, with its vibrations, and its single points in four functionals and with spin–orbit coupling, and its ions at that structure, its Hartree–Fock orbitals and its dipole in small fields, in PySCF (16 atoms): 2,222 s on 8 vCPUs (AMD EPYC).", "ωB97X-D3(BJ) single points of a neutral and its cation, with the neutral's Hartree–Fock orbitals and G0W0 levels, in PySCF (16 atoms): 156 s on 8 vCPUs (Intel Xeon)."]}